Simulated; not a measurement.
{"formula": "Sm2Ti2O5S2", "space_group": "I4/mmm", "property": "refractive index and optical absorption", "method": {"name": "r²SCAN by independent particles, moved to HSE06's gap, without excitons, local fields, phonons or spin–orbit coupling", "program": "our DFT code"}, "notes": ["The 4f electrons of Sm are held in the core, so every transition from or to them is missing, and the real crystal can absorb light below these onsets.", "The onsets share the error of HSE06's gap. In our tests on six semiconductors with 4f electrons in the core, HSE06's gap was narrower than the measured one, mostly an edge of absorption, by 0.35 eV on average and by up to 0.6.", "The remaining notes are on the crystal's structure and ground state.", "Sm is calculated as trivalent, with its 4f electrons held in the core, so their moment and levels are left out. Its PAW file is pslibrary's, regenerated with an added f projector that was set by agreement with VASP.", "The gap in r²SCAN is typically 20 to 30% too narrow, by our tests."], "caution": "Some of these results are doubtful; see the notes after them.", "structure": {"cell": {"a": 3.816, "c": 23.136}, "sites": [["Sm", "4e", 0, 0, 0.3344], ["Ti", "4e", 0, 0, 0.0776], ["O", "2a", 0, 0, 0], ["O", "8g", 0, 0.5, 0.0972], ["S", "4e", 0, 0, 0.2038]], "relaxed_in": "r²SCAN", "starting_structure": "a measured one from the Crystallography Open Database"}, "values": {"refractive_index_at_long_wavelengths": 2.39, "electronic_permittivity": 5.69, "refractive_index_at_589_nm": 2.51, "refractive_index_at_589_nm_by_polarisation": {"across c": 2.5, "along c": 2.54}, "birefringence_at_long_wavelengths": 0.026, "birefringence_at_589_nm": 0.04, "abbe_number": null, "onset_of_direct_absorption_at_1_per_μm_eV": 2.8, "onset_above_band_gap_eV": 0.83, "onset_of_direct_absorption_at_10_per_μm_eV": 3.71, "direct_absorption_at_589_nm_per_μm": 0.024, "efficiency_of_an_ideal_solar_cell_0.5_μm_thick_by_direct_absorption_percent": 5.4}, "ground_state": {"method": "r²SCAN", "program": "our DFT code", "energy_above_hull_meV_per_atom": 0, "magnetic_order_without_4f_moments": "none"}, "notes_on_the_results": {"notes": ["Every transition is moved up by 0.82 eV, which makes the least direct gap 1.97 eV, as in HSE06. That is also its band gap.", "The transition across r²SCAN's least direct gap, at Γ, is forbidden or nearly so: its Kane energy 2|p|²/m is under 0.01 eV. The first transition at that point whose mean Kane energy is 1 eV or more lies 1.99 eV higher.", "Direct absorption that is under 1 per μm, but can still matter in a thick piece, begins at the least direct gap of 1.97 eV.", "The polarisations' onsets lie close together: their spread, from where one reaches 1 per μm to where all do, is 0.03 eV.", "Up to 9 eV, the mean ε₂, smoothed, has peaks of 6.0 at 5.3 eV, 7.5 at 6.1 eV, 7.9 at 7.6 eV and 8.1 at 8.2 eV.", "Light of 589 nm lies above the direct gap, so the index there is the real part of a complex one, which we haven't tested and which can change fast with the wavelength. The mean index rises by 0.1117 from 656 to 486 nm, for an Abbe number of 13.5, which doesn't count, since the crystal absorbs at or near those wavelengths.", "Sunlight (AM1.5G) offers 15.2 mA/cm² above the band gap of 1.97 eV, of which a film 500 nm thick on a mirror, with no reflection at its front, absorbs 3.6. With only the radiative loss of a perfect absorber with that gap, a film's efficiency would be 5.4%."], "on_the_method": {"known_error": "We have no test with 4f electrons held in the core, and in our tests on 54 other crystals with direct gaps over 1.2 eV, it missed the refractive index measured below the gap by 3% on average."}}, "run_times": {"this_property": ["Our DFT code, HSE06 single point with band energies (11 atoms, 147 k-points, bands at 1 k-point): 76 s on 16 vCPUs (AMD EPYC).", "Our DFT code, r²SCAN single point with independent-particle optics, 2 runs (11 atoms, 128 k-points): 11 s (1 k-point for the optics, 35 empty bands) and 1.9 min (56 empty bands) on 4 vCPUs (AMD EPYC).", "Together these used 29 vCPU-minutes."]}}